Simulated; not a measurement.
{"formula": "MgCdSi2As4", "space_group": "I-4", "property": "point defect", "of": {"defect": "O on As's site"}, "method": {"name": "r²SCAN supercell at one k-point, searched from several starting structures in PBEsol, corrected for its size, and set against HSE06's band edges", "program": "VASP 6.6.1, with our DFT code for the band edges and the permittivity, and pydefect 0.10.1 for the correction"}, "notes": ["Charges from +1 to −3 were calculated, in a supercell of 48 atoms whose images lie 10.8 Å apart. There, at one mean-value k-point, away from Γ, VASP relaxed 16 defect structures with PBEsol, and then, with r²SCAN, the best at each charge that the defect held. A relaxation stops, often at its first step in the second functional, once it is predicted to gain under 4 meV more in the first or 8 meV in the second, and that gain is counted. One that runs out of steps may have up to 50 meV left. The size correction (after Kumagai and Oba) uses a static permittivity of 12.0 to 12.3 by axis.", "O₂ is taken as no richer than at 1000 K and 1 bar, and all else is at 0 K.", "The remaining notes are on the crystal's structure and ground state.", "The gap in r²SCAN is typically 20 to 30% too narrow, by our tests."], "caution": "Some of these results are doubtful; see the notes after them.", "values": {"host_band_gap_eV": 1.88, "stable_charges": [1, 0, -1], "transition_levels": [{"charges": "+1/0", "above_valence_band_eV": 0.6, "below_conduction_band_eV": 1.28}, {"charges": "0/-1", "above_valence_band_eV": 0.94, "below_conduction_band_eV": 0.94}], "formation_energy_with_fermi_level_at_valence_band_top_eV": {"+1": 2.04, "0": 2.64, "-1": 3.58, "-2": 5.72, "-3": 7.98}, "formation_energy_with_fermi_level_in_mid_gap_eV": 2.64, "growth_for_these_energies": {"favours_the_defect": "most", "chemical_potentials_from_elements_at_0_K_eV": {"O": -4.79, "As": -0.25}, "in_equilibrium_with": ["elemental Si", "solid CdSiAs₂ from the Materials Project", "solid Mg₂SiO₄ from the Materials Project"]}, "unpaired_electrons": {"+1": 0, "0": 1, "-1": 0}, "capture_of_a_carrier": {"charge_before": 0, "captures": "electron", "zero_phonon_line_eV": 0.94, "relaxation_energy_eV": 0.61, "mean_phonon_energy_meV": 26, "huang_rhys_factor": null, "classical_barrier_to_nonradiative_capture_eV": 0.04, "emission_peak_if_radiative_eV": null, "emission_width_at_300_K_eV": null}}, "structure": {"cell": {"a": 5.913, "c": 10.823}, "sites": [["Mg", "2a", 0, 0, 0], ["Cd", "2c", 0, 0.5, 0.25], ["Si", "2b", 0, 0, 0.5], ["Si", "2d", 0, 0.5, 0.75], ["As", "8g", 0.2114, 0.2535, 0.6229]], "relaxed_in": "r²SCAN", "starting_structure": "a calculated one from the Open Quantum Materials Database"}, "ground_state": {"method": "r²SCAN", "program": "our DFT code", "energy_above_hull_meV_per_atom": 0, "magnetic_order": "none"}, "notes_on_the_results": {"notes": ["Aligned by the mean electrostatic potential, HSE06's valence-band top lies 0.21 eV below r²SCAN's, and its conduction-band bottom 0.10 eV above r²SCAN's, whose gap is 1.57 eV with the supercell's settings. Unless it is said below, a deep level stays put while those edges move, so its depth changes by that edge's shift.", "At a charge of +1, it has 2 Si at 1.80 Å and 1 Mg at 2.35 Å, where As had 2 Si at 2.36 Å, 1 Mg at 2.61 Å and 1 Cd at 2.66 Å (of which 1 Cd is now 3.64 Å away), and lies 0.6 Å off the site. At a charge of 0, with one unpaired electron and 49% of the atoms' spin on one Si, it has 1 Si at 1.65 Å, 1 Mg at 1.98 Å and 1 Cd at 2.58 Å, where As had 2 Si at 2.36 Å, 1 Mg at 2.61 Å and 1 Cd at 2.66 Å (of which 1 Si is now 3.26 Å away), and lies 0.8 Å off the site. At a charge of −1, it has 1 Si at 1.62 Å, 1 Mg at 1.94 Å and 1 Cd at 2.50 Å, where As had 2 Si at 2.36 Å, 1 Mg at 2.61 Å and 1 Cd at 2.66 Å (of which 1 Si is now 3.20 Å away), and lies 1.0 Å off the site, and one Cd atom has moved 0.8 Å towards the defect's site.", "At a charge of −3 it or the atoms near it can rearrange, but the best such structure that was found misses being stable by 0.62 eV where it comes nearest: it has 1 Si at 1.60 Å and 1 Mg at 1.92 Å, where As had 2 Si at 2.36 Å, 1 Mg at 2.61 Å and 1 Cd at 2.66 Å (of which 1 Cd is now 2.86 Å away and 1 Si is now 2.95 Å away), and lies 1.1 Å off the site, and one Si atom has moved 0.8 Å off its site.", "At a charge of 0 the defect can capture an electron from the conduction-band bottom, which frees 0.94 eV. The atoms then move, by 9.8 amu^½ Å in mass-weighted distance, and give 0.61 eV to phonons, so the emission peaks at 0.33 eV. Of that relaxation, 0.04 eV is the correction for the cell's size, mostly for the ions' polarisation beyond it. The motion and its forces are only those within the cell. By the forces that set off that motion, the phonons' mean energy is 26 meV, and so the Huang–Rhys factor is 23. That makes the band 0.30 eV wide at half its height in the cold, and 0.44 eV at 300 K. The two states' parabolas cross 0.04 eV up, which is the classical barrier to capture without light. Any error in HSE06's gap passes into these energies. Stiff modes rule the phonons' mean energy, and far softer ones the atoms' motion, so that Huang–Rhys factor can't be trusted. By these energies so much of what the capture frees goes to phonons that it would hardly give light, so its peak and width are only for information. In our tests in GaN, this method's emission peaks were 0.15 to 0.9 eV too low.", "At a charge of −2, where it isn't stable, the last carriers may be the band's own, which only so small a cell holds near the defect. The size correction reaches 1.6 eV, so the energy at a charge of −3 is less sure. Only the nearest neighbours are listed, so longer bonds may be left out."], "on_the_method": {"known_error": "Twenty donors' levels were 0.15 eV from measured ones on average, but the seven deeper than 0.1 eV were 0.4 off and the worst 1.4; formation energies were 0.5 eV off for Schottky and Frenkel pairs, nearly all in halides, and a like calculation of neutral oxygen vacancies was 0.8 eV off."}}, "run_times": {"this_property": ["Our DFT code, r²SCAN single point (8 atoms, 4×4×4 k-mesh): 8 s on 4 vCPUs (Intel Xeon 6975P-C).", "Our DFT code, HSE06 single point with band energies (8 atoms, 4×4×4 k-mesh, bands at 4 k-points): 51 s on 16 vCPUs (Intel Xeon).", "Our DFT code, r²SCAN single point with band energies (8 atoms, 5×5×5 k-mesh, bands at 4 k-points): 10 s on 4 vCPUs (Intel Xeon Platinum 8259CL).", "Our DFT code, r²SCAN DFPT Γ-point phonons, permittivity and Born charges with their ground state (8 atoms, 75 k-points, 7×7×7 k-mesh for the density and further k-points of its own for the field's response): 2.8 min on 4 vCPUs (Intel Xeon 6975P-C).", "pydefect, finite-size charge corrections, 22 runs: 2 to 4 s each on 4 vCPUs, summing to 57 s.", "Its runs, timed or not, include those on the perfect crystal, and any on an element, but not those behind its hull of competing phases."]}}